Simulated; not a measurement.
{"fragment": "CH2CH(C)O", "formula": "C3H3O", "face": "Mo(111)", "about": "Part of a network of reactions for the thermal atomic layer deposition of Mo on itself. The slab was cut from the crystal at rev-vdW-DF2's lattice (a = 3.149 Å), and is 9.7 Å thick, with its lowest 50% of atoms held. In rev-vdW-DF2 its surface energy is 8% above that of the lowest face that was tried, (110). In rev-vdW-DF2's tests of this slab with Cl, CO and an adatom, a finer k-mesh than the energies' moved an energy of adsorption by up to 0.03 eV (1.5%), a wider cell (where the site was the same) by 0.010 eV (0.6%), and more held layers by 0.06 eV (3.7%), where the percentages are of those energies' mean size.", "method": "Plane-wave PAW DFT. rev-vdW-DF2 made the structures and vibrations, from starts that learned potentials proposed, and r²SCAN+rVV10, optB88-vdW and RPBE are single points on those structures. optB88-vdW is close kin to rev-vdW-DF2, so their agreement shows little, and RPBE has no dispersion, so it binds large fragments too weakly. A star marks what is adsorbed. Each fragment is alone in its cell on a clean face, where a film that grows is crowded and rough. Energies are electronic, with no zero-point energy unless they say so. The slab is Mo84, with its lowest 42 atoms held, in a cell of 1.20 nm² by 25 Å, with a dipole correction. Its k-mesh is 2×2 shifted for structures and 3×3 shifted for energies, which are extrapolated from a Gaussian smearing of 0.2 eV. Each energy had a search for lower electronic states. rev-vdW-DF2's also tested for a magnet, and the other methods have spin only where it found one. Free molecules and solids were relaxed in rev-vdW-DF2 too, in cells and meshes of their own, and each method has one cutoff for them and the slab. Atoms count as bonded within 1.22 times the sum of their covalent radii plus 0.1 Å, and hollows of different stacking aren't told apart. Wavenumbers are with the slab held still, so by the reduced mass the stretch of a bond to one of its atoms is too low, by up to about half where that atom is much the lighter.", "search": "The learned potential PET-MAD relaxed 112 starts, which were made by docking it at random sites. It then tried 64 changes to the lowest. Another learned potential relaxed 144 more starts. DFT relaxed 4 of the proposed structures.", "known_errors": ["Against 9 binding energies of H, O and small molecules on Ru, Rh and Ir, derived from measurements, the mean absolute error was 0.33 eV (29% of the mean size) in rev-vdW-DF2, 0.49 (43%) in r²SCAN+rVV10, 0.33 (29%) in optB88-vdW and 0.29 (25%) in RPBE. In rev-vdW-DF2, all of them were too strong. RPBE's error is mostly that of NH₃ and two alkanes, which it binds too weakly or not at all. In rev-vdW-DF2, 7 differences between them of over 0.2 eV (0.61 on average) were 25% off, and 100% had the right sign. So rev-vdW-DF2 missed our pass mark (0.2 eV and 25%, with differences under 50% off and 85% right in sign). Trends between faces are barely tested. No measured case had a halogen, a precursor or a large ligand, or was on Mo or a compound.", "A random 75 early fragments were searched again, about three times as hard and from another seed. In rev-vdW-DF2 that found a state over 0.1 eV lower (3% of a mean formation energy) in 6 of them, by at most 0.8 eV. The larger ones among them had had about 50 to 65 starts on PET-MAD, where later ones have 112."], "first_starts_that_became_something_else_on_PET-MAD": {"CH2C(C)O* + H*": 13, "cyclo[CCH(O)CH2]*": 6, "CCHO* + CH2*": 5, "cyclo[CCH(CH2)O]*": 3, "others": 9}, "formation_energy_eV": {"reaction": "3 CH4(g) + H2O(g) → CH2CH(C)O* + 5.5 H2(g)", "rev-vdW-DF2": 1.73, "r²SCAN+rVV10": 1.9, "optB88-vdW": 1.79, "RPBE": 3.35, "range": "1.62 eV, 74% of their mean size (0.17 eV without RPBE)", "signs": "agree"}, "in_rev-vdW-DF2": {"bonded": "C to 4 Mo; C to 2 Mo; O to 2 Mo", "bonds_to_the_slab_Å": {"C1–Mo(s)": [2.14, 2.19, 2.21, 2.24], "C4–Mo(s)": [2.38, 2.45], "O7–Mo(s)": [2.1, 2.19]}, "own_bonds_Å": {"C1–C2": 1.52, "C2–H3": 1.11, "C2–C4": 1.54, "C4–H5": 1.12, "C4–H6": 1.11, "C2–O7": 1.49}, "bader_charge_e": -2.03, "bader_charges_e": {"C1": -0.98, "C2": 0.42, "H3": 0.02, "C4": -0.43, "H5": -0.03, "H6": 0.01, "O7": -1.05}, "work_function_eV": {"clean": 4.27, "with_it": 4.08}, "d_band_centre_of_the_bonded_atoms_when_clean_eV": -0.17, "largest_move_of_a_slab_atom_Å": 0.13, "wavenumbers_cm-1": "142 244 265 336 369 378 401 462 528 642 722 876 954 992 1037 1195 1225 1376 2696 2857 2871", "poses_and_their_eV_above_it_on_the_structures_mesh": [["C to 4 Mo; C to 2 Mo; O to 2 Mo", 0.0], ["C to 4 Mo; C to 2 Mo; O to 2 Mo", 0.13], ["C to 4 Mo; C to 2 Mo; O to 1 Mo", 0.25]], "structure_Å": "C1 0.00 0.00 0.43; C2 -0.70 -0.80 1.51; H3 -0.60 -0.34 2.52; C4 -0.17 -2.26 1.47; H5 0.90 -2.29 1.82; H6 -0.65 -2.88 2.26; O7 -2.15 -0.89 1.24; Mo(s) -0.54 -0.71 -1.56; Mo(s) 1.24 1.34 -0.68; Mo(s) -1.32 1.73 0.02; Mo(s) 1.90 -1.13 0.06; Mo(s) 0.29 -3.19 -0.67; Mo(s) -2.13 -2.63 0.06; Mo(s) -3.11 -0.23 -0.63"}, "run_times": ["a search for a fragment's poses with the learned potential PET-MAD (91 atoms): 576 s on 16 vCPUs (AMD EPYC).", "relaxations with a learned potential, and not DFT (91 atoms): 31 s on one shared H100.", "rev-vdW-DF2 relaxation of a slab, 5 runs (84 to 91 atoms): 71 to 293 s each on 16 vCPUs (AMD EPYC, Intel Xeon).", "rev-vdW-DF2 single point on a slab, with a search for lower electronic states, 3 runs (84 to 91 atoms): 55 to 929 s each on 16 vCPUs (AMD EPYC, Intel Xeon).", "r²SCAN+rVV10 single point on a slab, with a search for lower electronic states, 2 runs (84 to 91 atoms): 183 to 376 s each on 16 vCPUs (AMD EPYC, Intel Xeon).", "optB88-vdW single point on a slab, with a search for lower electronic states, 2 runs (84 to 91 atoms): 81 to 218 s each on 16 vCPUs (Intel Xeon).", "RPBE single point on a slab, with a search for lower electronic states, 2 runs (84 to 91 atoms): 78 to 168 s each on 16 vCPUs (Intel Xeon).", "rev-vdW-DF2 force constants of an adsorbate by finite differences in the DFT code, 2 runs (91 atoms): 507 to 661 s each on 16 vCPUs (AMD EPYC, Intel Xeon)."]}